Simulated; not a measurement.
{"material": "amorphous SiO₂/largely crystalline HfO₂ with an oxide layer of 50% Rb and 50% Zr", "family": "dipole layers between amorphous silica and largely crystalline hafnia", "design": {"dopant": "Rb", "codopant": "Zr", "share": 50}, "added_cations_1e14_per_cm2": {"Rb": 3.63, "Zr": 3.63}, "method": "Learned potentials made this structure. NEP89 quenched the two films, and PET-MAD relaxed them, and then, with every mass set to 25 u, melted the middle of the stack at 5000 K, held it at 3200 K for 4.5 ps, cooled it to 1400 K in 9 ps and then to 100 K, and relaxed it. r²SCAN at 500 eV (PAW, Γ point, dipole correction) then relaxed it for up to 12 steps, towards 0.12 eV/Å. Atoms tagged 0 stayed where the potentials put them, and those tagged 2 moved as one body. The undoped stacks' and crystalline oxides' values were calculated beforehand in the DFT code, with the same PAW files. A threshold shift is the vacuum step of a blank, which is the same stack with a layer of HfO₂, less this stack's.", "check_against_measurements": "This method missed its check: for six elements, differences between mean shifts were 0.32 V off, where 0.25 was allowed and predicting no change gives 0.44. That supports a large change's direction, and not its size. The other quantities are unchecked. No measured shift was compared for Rb. No measured shift was compared for Zr.", "limits": "There is no silicon channel, gate metal or fixed charge, and the layer was put at the interface by hand. The potentials have no explicit long-range electrostatics. PET-MAD's energies favour large dipoles more than r²SCAN's do, so it probably exaggerates differences between layers. The slab's free faces can set its gap. The melt's height is fixed by an assumed volume for each oxide, which the added thickness mostly repeats.", "note": "This is one small glass. Its step scatters from glass to glass by 0.6 to 1.2 V, depending on the layer, so only the mean of many is a prediction. A state's shares are as the DFT code divides it among the atoms, and another division would give other shares.", "zero_of_the_shifts": "The blank only adds HfO₂ to HfO₂, which should shift nothing, yet its vacuum step lies 0.26 ± 0.05 V from that of the stack with no layer, for an unknown cause. So the zero of these shifts is unsure by about that much, and those from the blank were mostly more negative than the measured ones.", "threshold_shift_of_all_cells_V": {"mean": -1.13, "standard_error": 0.084, "cells": 127, "mean_from_the_stack_with_no_layer": -0.869}, "r2SCAN": {"vacuum_step_hafnia_less_silica_eV": -0.119, "slab_gap_eV": 4.121, "highest_filled_state_shares": {"O": 0.96, "Si": 0.0, "Hf": 0.04, "Rb": 0.0, "Zr": 0.0}, "lowest_empty_state_shares": {"O": 0.44, "Si": 0.04, "Hf": 0.18, "Rb": 0.02, "Zr": 0.32}, "threshold_shift_V": -1.304, "largest_force_left_eV_per_angstrom": 0.08, "dopants": {"Rb": {"effective_coordination_number": 5.81, "oxygen_bond_angstrom": 2.933, "share_of_its_oxygens_on_Si": 0.62, "share_of_its_oxygens_on_Hf": 0.52}, "Zr": {"effective_coordination_number": 4.6, "oxygen_bond_angstrom": 2.044, "share_of_its_oxygens_on_Si": 0.25, "share_of_its_oxygens_on_Hf": 0.75}}, "Si_O_Si_bridges": 43, "oxygens_on_one_Si": 10, "O_O_bonds": 0}, "structure_from_the_learned_potentials": {"cell_angstrom": [10.5, 10.5, 30.0], "elements": "O O Si O O O O O O Si Si O Si Si Si O O O Si O O O Si O O O Si Si O O Si O O O Si O Si O O Si O O O O O Si O Si O Si Si O O Si Si Si O O O O O Si O O O O Si Si O O O O Hf Hf O Hf O O Hf O Hf O O Hf Hf O Hf O Hf O O O O O O Hf O O O O O Hf O Hf O O Hf Hf O O Hf O O O O O O O O O Hf O O O O Hf O O Hf Hf Hf O O Hf O Hf Hf O O O O O Hf O O Rb O O O Zr O O Rb Zr Zr O Rb Zr O O Rb O", "tags": "100001000111110101000100000111101001000111011101100111001001000100101010111212121111222121222211111122111121212122212122121122121111222222221122111111111111111111", "positions_angstrom": [[5.216, 4.362, 10.453], [2.27, 1.735, 8.676], [4.449, 5.534, 6.478], [8.019, 7.15, 5.486], [8.524, 3.012, 6.71], [10.435, 5.179, 10.765], [5.318, 6.712, 5.737], [0.569, 9.319, 8.926], [6.514, 10.289, 7.976], [3.123, 0.84, 9.721], [3.395, 6.682, 12.254], [5.852, 8.814, 10.044], [3.272, 1.881, 15.986], [1.957, 6.924, 14.92], [6.81, 8.898, 8.793], [2.354, 0.618, 15.614], [5.598, 1.404, 6.113], [8.351, 9.047, 9.431], [6.651, 0.181, 6.378], [6.735, 7.722, 7.683], [9.37, 0.597, 8.129], [4.593, 7.62, 11.801], [8.494, 4.187, 7.823], [1.124, 5.967, 8.601], [9.398, 8.479, 7.176], [2.342, 7.92, 7.454], [1.857, 1.486, 7.088], [9.683, 3.762, 10.454], [4.669, 1.147, 10.054], [1.54, 3.204, 12.823], [7.484, 2.997, 12.417], [7.057, 4.287, 8.523], [4.409, 2.516, 12.232], [2.818, 5.676, 6.384], [5.484, 4.293, 8.868], [2.68, 2.548, 17.37], [4.62, 2.615, 6.611], [8.17, 0.663, 5.941], [8.886, 5.684, 7.406], [5.747, 8.773, 11.681], [2.953, 7.352, 13.667], [7.069, 8.547, 12.472], [1.88, 10.378, 6.856], [3.917, 5.162, 12.623], [0.025, 2.458, 10.92], [1.428, 5.442, 10.148], [4.791, 5.529, 8.073], [1.595, 2.704, 11.307], [5.046, 10.243, 12.186], [1.972, 9.331, 8.089], [1.638, 6.504, 7.135], [6.778, 1.701, 11.67], [1.532, 8.285, 15.647], [4.919, 4.054, 12.022], [9.27, 1.555, 6.806], [6.573, 7.714, 6.064], [2.266, 6.506, 11.067], [0.367, 1.914, 6.529], [4.869, 4.063, 5.878], [6.332, 4.085, 12.847], [4.868, 2.918, 8.212], [9.285, 6.987, 6.524], [3.149, 9.836, 9.081], [8.303, 3.767, 11.255], [9.59, 3.572, 8.851], [6.321, 9.27, 5.591], [5.212, 1.234, 11.574], [9.541, 9.507, 8.432], [2.303, 1.244, 11.088], [3.066, 2.214, 6.291], [2.138, 3.955, 10.342], [0.346, 6.641, 6.133], [6.136, 1.785, 17.465], [8.281, 4.853, 20.342], [8.463, 5.707, 18.583], [3.073, 0.704, 22.977], [6.618, 0.55, 20.918], [8.322, 9.795, 22.498], [4.972, 10.232, 20.071], [6.571, 7.39, 24.512], [10.024, 1.457, 19.166], [10.068, 0.117, 20.768], [3.142, 4.026, 19.393], [8.96, 1.813, 15.48], [10.072, 5.951, 22.988], [3.068, 4.577, 24.462], [8.326, 3.286, 24.085], [1.452, 0.34, 18.816], [4.824, 8.538, 24.083], [3.517, 8.687, 20.037], [1.324, 7.067, 22.696], [4.821, 1.822, 22.692], [4.823, 7.069, 22.694], [3.07, 9.827, 24.445], [4.517, 6.286, 18.391], [8.034, 9.671, 20.416], [7.952, 3.128, 16.752], [7.454, 0.652, 16.187], [5.9, 10.141, 18.187], [6.139, 8.541, 20.384], [10.071, 7.389, 24.511], [3.073, 5.95, 22.989], [3.094, 0.611, 20.832], [0.682, 10.134, 16.2], [8.369, 8.272, 19.028], [8.948, 3.226, 19.358], [6.572, 5.954, 22.986], [9.898, 7.232, 18.186], [10.076, 2.137, 24.505], [0.99, 2.806, 20.021], [8.323, 8.541, 24.083], [9.742, 8.9, 16.994], [8.328, 4.546, 22.506], [1.327, 1.821, 22.686], [1.318, 9.793, 22.498], [10.03, 0.2, 14.751], [6.575, 9.833, 24.455], [0.73, 8.009, 19.464], [4.828, 9.794, 22.499], [10.077, 4.579, 24.463], [1.625, 9.481, 20.338], [3.073, 2.134, 24.512], [6.508, 5.786, 20.803], [10.219, 1.324, 17.147], [4.818, 4.543, 22.506], [4.822, 3.286, 24.087], [0.878, 6.002, 14.11], [6.573, 4.58, 24.457], [2.77, 2.015, 19.316], [4.791, 6.95, 20.213], [1.43, 4.844, 20.285], [10.044, 5.651, 20.872], [8.321, 7.07, 22.694], [10.074, 0.702, 22.979], [6.572, 2.14, 24.508], [1.323, 8.537, 24.083], [6.572, 0.704, 22.98], [3.075, 7.387, 24.514], [10.072, 9.831, 24.454], [8.324, 1.821, 22.692], [2.996, 6.082, 20.892], [4.755, 1.616, 19.061], [1.325, 3.286, 24.084], [1.323, 4.542, 22.503], [10.438, 3.441, 15.573], [9.144, 10.45, 11.94], [5.305, 3.7, 17.313], [2.659, 5.738, 15.856], [9.659, 6.076, 16.455], [1.491, 4.125, 14.55], [4.801, 1.359, 16.097], [8.341, 2.481, 13.649], [4.669, 9.288, 15.001], [7.597, 9.341, 17.252], [9.557, 4.364, 17.342], [3.213, 3.214, 15.074], [9.012, 7.622, 14.171], [3.676, 4.689, 17.546], [8.293, 0.481, 18.899], [6.949, 8.082, 16.07], [6.543, 5.462, 15.547], [0.695, 5.251, 18.448]]}, "structure_after_r2SCAN": {"cell_angstrom": [10.5, 10.5, 30.0], "elements": "O O Si O O O O O O Si Si O Si Si Si O O O Si O O O Si O O O Si Si O O Si O O O Si O Si O O Si O O O O O Si O Si O Si Si O O Si Si Si O O O O O Si O O O O Si Si O O O O Hf Hf O Hf O O Hf O Hf O O Hf Hf O Hf O Hf O O O O O O Hf O O O O O Hf O Hf O O Hf Hf O O Hf O O O O O O O O O Hf O O O O Hf O O Hf Hf Hf O O Hf O Hf Hf O O O O O Hf O O Rb O O O Zr O O Rb Zr Zr O Rb Zr O O Rb O", "tags": "100001000111110101000100000111101001000111011101100111001001000100101010111212121111222121222211111122111121212122212122121122121111222222221122111111111111111111", "positions_angstrom": [[5.247, 4.347, 10.452], [2.27, 1.735, 8.676], [4.449, 5.534, 6.478], [8.019, 7.15, 5.486], [8.524, 3.012, 6.71], [10.453, 5.136, 10.76], [5.318, 6.712, 5.737], [0.569, 9.319, 8.926], [6.514, 10.289, 7.976], [3.128, 0.835, 9.717], [3.384, 6.61, 12.291], [5.83, 8.752, 10.024], [3.12, 1.602, 15.939], [1.869, 6.692, 14.967], [6.81, 8.898, 8.793], [2.221, 0.312, 15.616], [5.598, 1.404, 6.113], [8.347, 9.052, 9.424], [6.651, 0.181, 6.378], [6.735, 7.722, 7.683], [9.37, 0.597, 8.129], [4.538, 7.628, 11.875], [8.494, 4.187, 7.823], [1.124, 5.967, 8.601], [9.398, 8.479, 7.176], [2.342, 7.92, 7.454], [1.857, 1.486, 7.088], [9.7, 3.72, 10.456], [4.679, 1.132, 10.01], [1.482, 3.173, 12.783], [7.503, 2.883, 12.408], [7.057, 4.287, 8.523], [4.424, 2.47, 12.198], [2.818, 5.676, 6.384], [5.484, 4.293, 8.868], [2.534, 2.268, 17.324], [4.62, 2.615, 6.611], [8.17, 0.663, 5.941], [8.886, 5.684, 7.406], [5.724, 8.741, 11.668], [2.861, 7.169, 13.718], [7.059, 8.516, 12.434], [1.88, 10.378, 6.856], [3.974, 5.112, 12.614], [0.049, 2.398, 10.844], [1.444, 5.407, 10.146], [4.791, 5.529, 8.073], [1.597, 2.672, 11.283], [5.031, 10.214, 12.141], [1.972, 9.331, 8.089], [1.638, 6.504, 7.135], [6.79, 1.647, 11.582], [1.453, 8.019, 15.755], [4.96, 3.999, 12.016], [9.27, 1.555, 6.806], [6.573, 7.714, 6.064], [2.281, 6.461, 11.072], [0.367, 1.914, 6.529], [4.869, 4.063, 5.878], [6.365, 3.982, 12.853], [4.868, 2.918, 8.212], [9.285, 6.987, 6.524], [3.149, 9.836, 9.081], [8.351, 3.708, 11.303], [9.59, 3.572, 8.851], [6.321, 9.27, 5.591], [5.223, 1.196, 11.531], [9.541, 9.507, 8.432], [2.322, 1.216, 11.086], [3.066, 2.214, 6.291], [2.158, 3.924, 10.318], [0.346, 6.641, 6.133], [5.988, 1.477, 17.441], [8.068, 4.508, 20.327], [8.291, 5.377, 18.583], [2.867, 0.328, 22.948], [6.411, 0.203, 20.878], [8.117, 9.42, 22.469], [4.776, 9.892, 20.014], [6.366, 7.015, 24.482], [9.821, 1.139, 19.166], [9.879, -0.222, 20.736], [2.962, 3.676, 19.393], [8.832, 1.507, 15.472], [9.866, 5.576, 22.959], [2.863, 4.201, 24.432], [8.12, 2.911, 24.055], [1.255, -0.024, 18.722], [4.618, 8.162, 24.053], [3.322, 8.354, 20.008], [1.118, 6.692, 22.666], [4.615, 1.446, 22.662], [4.617, 6.694, 22.664], [2.865, 9.452, 24.416], [4.365, 5.97, 18.409], [7.83, 9.338, 20.386], [7.784, 2.81, 16.73], [7.308, 0.348, 16.139], [5.722, 9.804, 18.132], [5.951, 8.208, 20.347], [9.865, 7.014, 24.482], [2.867, 5.575, 22.959], [2.884, 0.276, 20.782], [0.564, 9.864, 16.306], [8.177, 7.961, 18.979], [8.752, 2.896, 19.339], [6.366, 5.578, 22.956], [9.704, 6.908, 18.159], [9.871, 1.761, 24.475], [0.803, 2.459, 19.978], [8.117, 8.165, 24.054], [9.584, 8.597, 16.977], [8.122, 4.17, 22.476], [1.121, 1.445, 22.657], [1.112, 9.417, 22.468], [9.939, -0.084, 14.807], [6.369, 9.457, 24.425], [0.548, 7.682, 19.425], [4.622, 9.418, 22.47], [9.872, 4.204, 24.433], [1.436, 9.146, 20.302], [2.867, 1.758, 24.482], [6.306, 5.45, 20.784], [10.049, 1.087, 17.155], [4.612, 4.168, 22.476], [4.616, 2.911, 24.057], [0.762, 5.813, 14.155], [6.367, 4.204, 24.427], [2.585, 1.68, 19.259], [4.6, 6.629, 20.236], [1.23, 4.493, 20.267], [9.841, 5.296, 20.844], [8.115, 6.694, 22.665], [9.869, 0.326, 22.949], [6.367, 1.764, 24.478], [1.117, 8.161, 24.053], [6.367, 0.329, 22.95], [2.869, 7.012, 24.485], [9.866, 9.455, 24.424], [8.118, 1.445, 22.662], [2.792, 5.731, 20.863], [4.564, 1.27, 19.008], [1.12, 2.91, 24.055], [1.117, 4.166, 22.474], [10.283, 3.163, 15.556], [9.236, 10.305, 12.01], [5.162, 3.391, 17.358], [2.553, 5.455, 15.855], [9.461, 5.75, 16.435], [1.338, 3.922, 14.596], [4.662, 1.11, 16.049], [8.311, 2.265, 13.624], [4.602, 9.097, 14.94], [7.434, 9.046, 17.214], [9.38, 4.038, 17.34], [3.035, 2.911, 15.001], [8.892, 7.395, 14.172], [3.54, 4.386, 17.579], [8.095, 0.168, 18.868], [6.804, 7.796, 16.008], [6.421, 5.188, 15.622], [0.519, 4.923, 18.422]]}, "run_times": ["melt and quench of 2 cells with the learned potential PET-MAD, 64 runs (162 atoms): 2,123 to 4,220 s each on 4 vCPUs (AMD EPYC, Intel Xeon).", "r²SCAN relaxation, 127 runs (162 atoms): 100 to 1,238 s each on 16 vCPUs (AMD EPYC, Intel Xeon).", "HSE06 single point, 4 runs (162 atoms): 411 to 592 s each on 16 vCPUs (AMD EPYC)."]}